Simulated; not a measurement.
{"title": "Selective deposition: binding and first reactions of iPrOH [isopropanol] on bare W(110)", "notation": "A star marks what is bound to the surface.", "series": [{"series": "Selective deposition: iPrOH [isopropanol] on each surface", "what_changes": "the surface"}, {"series": "Selective deposition: each inhibitor on bare W(110)", "what_changes": "the inhibitor"}], "method": {"slab": "The slab was cut from the bulk crystal, with 4 atomic layers. The lowest 2 are held at the bulk's places. For this record DFT relaxed all but the 32 held atoms of the slab's 64 (W₆₄), in a periodic cell of 10.95 by 10.95 Å at 109° (1.13 nm²) that is 25 Å high.", "dft": "Plane-wave PAW DFT, with a cutoff of 540 eV (around which the plane waves fade out), a 3×3 mesh of k-points centred on Γ, Gaussian smearing of 0.2 eV and a dipole correction. Each gas is one molecule in a box, at the same cutoff. Structures were converged on r²SCAN+rVV10's own forces, to 0.03 eV/Å unless a doubt says otherwise, by our optimiser, in which a learned potential only chooses the next point. Each energy is then a single point with a search for lower electronic states, magnetic ones included. The values in optB88-vdW, rev-vdW-DF2 and RPBE are such single points on r²SCAN+rVV10's structures, and not those methods' own minima or saddles. RPBE has no dispersion term, so can put a state that dispersion binds, as it does a large adsorbed molecule, far too high.", "search_for_poses": "Poses of the whole molecule were proposed by the learned potential PET-MAD-S 1.6.0 and another learned potential, from 240 starts and by brief heating. DFT relaxed 6 of the lowest. The bound state is the lowest that stayed whole, of those and of the reactions' own starts, and a lower one may exist.", "search_for_reactions": "The sorts of reaction were chosen by rule, from the molecule's groups and the face's sites. Each was searched with the potential PET-MAD (PET-MAD-S 1.6, learned from r²SCAN without spin), with D3(BJ) added, from many docked starts at a few sites of each kind and from the lowest poses, by climbing from half-made bonds and by driving them. DFT followed the likeliest paths of the likeliest sorts, going by their tops and by how firmly their products are held. A product is its own path's, and a lower one may lie at another site. A saddle has a negative curvature in DFT, and was followed down on both sides. No barrier was searched for between the gas, the bound state and a path's own start. A lower path, or another reaction altogether, may exist.", "warnings": "The optimiser's points go through the program's interface for dynamics, which can warn of a trajectory's energy whenever the search jumps to an unrelated structure. A real change of electronic state at a given structure shows against its single point, and is then listed as a doubt.", "states": "All of these are r²SCAN+rVV10's, unless a key names another method. An atom's number is its place in the cell, and a bonded neighbour is any atom within about 1.3 times the sum of the covalent radii, which at a saddle can be a mere contact. Energies count from the surface before the step, with any arriving gas far away. An imaginary wavenumber is from DFT's curvature along a direction that the optimiser's model gave, so its size is a lower limit. Where a molecule has no bound empty level, its LUMO is a state of its box. A d band's centre is taken from 10 eV below the Fermi level to 5 eV above. The dipole is the whole cell's, and is positive where its positive end is on top. Lists of vibrations hold the other atoms still, and so can give a smaller imaginary one. Positions are those of the molecule and the atoms that hold it, with the vacuum along +z."}, "known_errors": ["This method's transition states missed our check against measurements: r²SCAN+rVV10 put 18 of 19, mostly of small molecules on silicon and metals, lower against the gas than experiments do, and was off by 0.38 eV on average (76% of their mean size, or 3.7 decades in a rate at 250 °C), and rev-vdW-DF2 by 0.30 eV (59%). A second check judged r²SCAN+rVV10's mean errors by pass marks that we fixed beforehand. Its measurements are mostly of small molecules, and its desorptions mostly of weakly bound ones, near 200 K. The 55 free-energy barriers to desorption from metals were 22% off, mostly too high, which passes, but is no better than guessing one value for all (rev-vdW-DF2 was 30% off, mostly too low, and misses). Without Au and Ag r²SCAN+rVV10's error is 32%, which would miss. The 31 on bare oxides and graphite were 18% off, which passes (rev-vdW-DF2 was 29% off, and misses). The 20 prefactors of desorption were 1.5 decades off, mostly too high, which only just passes, but is no better than guessing one value for all. The 16 free-energy barriers to a first reaction on metals were 26% off, mostly too low, which misses (rev-vdW-DF2 was 26% off, mostly too low, and misses). The 14 free-energy barriers to a layer's decomposition on metals were 51% off, mostly too high, which misses, and is no better than guessing one value for all (rev-vdW-DF2 was 50% off, and misses). The worst was four times too high, in a perfect layer that left its fragments no free site, and 3 more layers gave no value. The 10 chances that a precursor reacts at a collision were 4.2 decades off, too high in 8, which misses, and is no better than guessing one value for all (rev-vdW-DF2 was 4.0 decades off, too high in 8, and misses). About half of those references are our estimates from the dose that saturates a face, whereas the calculation is for its best site. The 12 chances that H₂ or CH₄ reacts at a collision with a metal were 1.6 decades off, too high in 12, which passes (rev-vdW-DF2 was 1.0 decades off, too high in 10, and passes). The 43 full layers' densities were 27% off, which misses. On metals the outcome was right for 42 of 43 molecules that react on heating, and 18 of 27 that leave whole, which misses. Another 5 of its slowest cases hadn't ended. No rate was checked for a precursor of Mo, Ru or Hf, on a native oxide, or for any precursor on a layer.", "In r²SCAN+rVV10, 39 bound states moved by 0.02 eV on average (1% of the binding), and by 0.2 eV at most. The tops of 34 fastest reactions moved by 0.11 eV (11% of the barrier): four were lower by 0.1 to 0.5 eV, and three were higher, the worst by 0.8 and 1.2 eV. Once a slower reaction's top fell by 0.5 eV, which made it the fastest. Both searches share their potentials and their rules for sites, so they can miss the same path.", "Outside the rates, energies are electronic ones, extrapolated to no smearing, with no zero-point, thermal or entropy terms and no spin–orbit coupling. They hold for this slab and coverage, and the slab's size wasn't varied for this case.", "The face is one ideal slab, without steps, defects or impurities other than any that its description names, and it carries one such molecule in each cell.", "These are calculated steps on ideal slabs, and no forecast of whether or where a film grows, even where the methods agree. A rule that we built on such steps called 22 of 50 published cases of selective deposition rightly (44%), where always saying “no selectivity” gets 25."], "binding": {"value": {"quantity": "adsorption energy, which is negative where it binds. With its sign turned it's the barrier to desorption, if none lies in the way of adsorption", "eV": {"r²SCAN+rVV10": -1.22, "optB88-vdW": -1.09, "rev-vdW-DF2": -1.04, "RPBE": -0.28}, "agreement": "The slab's 3 methods with dispersion agree on the sign, and span 0.18 eV, or 15% of r²SCAN+rVV10's value. RPBE, without dispersion, has the same sign as r²SCAN+rVV10."}, "relaxed_poses_above_the_lowest_in_r²SCAN+rVV10_eV": "0.00, 0.00, 0.00, 0.00, 0.00, 0.07. These are the relaxations' own energies, before any search for a lower magnetic state.", "held_by": "1 bond between its O and the face's W", "shortest_distances_Å": {"its O to the face's W": 2.17}, "states": {"the surface alone": {"bonded_neighbours_Å": {"W59": "10 W at 2.68 to 3.16"}, "bader_charges_e": {"W59": -0.06}, "work_function_eV": 4.99, "d_band_centres_from_the_fermi_level_eV": {"W59": -0.2}, "dipole_e_Å": 0.06}, "the free molecule": {"bonded_neighbours_Å": {"O68": "H76 0.96, C66 1.43", "H76": "O68 0.96"}, "bader_charges_e": {"O68": -1.11, "H76": 0.55}, "homo_lumo_gap_eV": {"r²SCAN+rVV10": 6.31}}, "the bound molecule": {"bonded_neighbours_Å": {"W59": "O68 2.17, 10 W at 2.75 to 3.19", "O68": "H76 0.97, C66 1.47, W59 2.17", "H76": "O68 0.97"}, "bader_charges_e": {"W59": 0.24, "O68": -1.18, "H76": 0.6, "sum over the atoms from the gas": 0.0}, "work_function_eV": 3.89, "dipole_e_Å": 0.74}}, "vibrations": {"method": "r²SCAN+rVV10, harmonic, with imaginary wavenumbers written as negative", "moving_atoms": "C3H8O", "zero_point_energy_less_the_reactants_eV": 0.01, "wavenumbers_per_cm": [3706, 3111, 3101, 3091, 3080, 3024, 3011, 3004, 1491, 1487, 1471, 1464, 1407, 1391, 1370, 1355, 1256, 1163, 1155, 1065, 940, 928, 905, 801, 518, 415, 384, 287, 237, 220, 203, 149, 74, 39, 18, 7]}, "positions_Å": "W59 0.00 0.01 12.76; C65 1.31 -0.16 16.95; C66 0.58 0.75 15.99; C67 -0.50 1.60 16.61; O68 -0.01 -0.07 14.93; H69 0.61 -0.83 17.46; H70 2.05 -0.75 16.42; H71 1.81 0.44 17.71; H72 1.29 1.38 15.44; H73 -1.00 2.22 15.85; H74 -1.26 0.98 17.11; H75 -0.07 2.27 17.36; H76 -0.61 -0.74 15.29"}, "reactions": [{"sort": "scission of its O–H bond", "equation": "iPrOH → OiPr* + H*, by O–H scission", "reacting_bonds": {"where_the_path's_search_began": "over one W atom", "bonds_to_break": ["O68–H76"], "pairs_that_the_search_drew_together": ["H76–W49", "O68–W49"]}, "outcome": "One saddle was found on the path. The product has a lower form, which a learned potential found and DFT relaxed, and the way to it wasn't calculated. The reaction energy is that form's.", "values": [{"quantity": "barrier, from the bound molecule to the highest saddle", "eV": {"r²SCAN+rVV10": 0.28, "optB88-vdW": 0.35, "rev-vdW-DF2": 0.3, "RPBE": 0.5}, "agreement": "The slab's 3 methods with dispersion span 0.07 eV, or 25% of r²SCAN+rVV10's value."}, {"quantity": "energy of the highest saddle, from the reactants apart", "eV": {"r²SCAN+rVV10": -0.94, "optB88-vdW": -0.74, "rev-vdW-DF2": -0.74, "RPBE": 0.23}, "agreement": "The slab's 3 methods with dispersion agree on the sign, and span 0.20 eV, or 21% of r²SCAN+rVV10's value. RPBE, without dispersion, has the opposite sign to r²SCAN+rVV10."}, {"quantity": "reaction energy with all the products on the surface, from the reactants apart", "eV": {"r²SCAN+rVV10": -2.91, "optB88-vdW": -2.57, "rev-vdW-DF2": -2.54, "RPBE": -1.38}, "agreement": "The slab's 3 methods with dispersion agree on the sign, and span 0.37 eV, or 13% of r²SCAN+rVV10's value. RPBE, without dispersion, has the same sign as r²SCAN+rVV10."}], "states": [{"state": "the path's start", "is": "a minimum", "energy_eV": -1.19, "lengths_Å": {"O68–H76": 0.98, "H76–W49": 2.71, "O68–W49": 2.33}, "bonded_neighbours_Å": {"W49": "O68 2.33, 10 W at 2.70 to 3.21", "O68": "H76 0.98, C66 1.50, W49 2.33, W52 2.39", "H76": "O68 0.98"}, "bader_charges_e": {"W49": 0.1, "O68": -1.18, "H76": 0.59, "sum over the atoms from the gas": -0.03}, "work_function_eV": 3.88, "dipole_e_Å": 0.75, "other_bonds_since_the_reactants": "W52–O68 formed"}, {"state": "the saddle", "is": "a saddle", "energy_eV": -0.94, "lengths_Å": {"O68–H76": 1.18, "H76–W49": 2.2, "O68–W49": 2.27}, "imaginary_wavenumber_per_cm": 1211, "bonded_neighbours_Å": {"W49": "O68 2.27, 10 W at 2.69 to 3.26", "O68": "H76 1.18, C66 1.48, W52 2.24, W49 2.27", "H76": "O68 1.18"}, "bader_charges_e": {"W49": 0.14, "O68": -1.16, "H76": 0.25, "sum over the atoms from the gas": -0.35}, "work_function_eV": 4.14, "dipole_e_Å": 0.58, "other_bonds_since_the_reactants": "W52–O68 formed"}, {"state": "the path's end", "is": "a minimum", "energy_eV": -2.81, "lengths_Å": {"O68–H76": 2.8, "H76–W49": 2.07, "O68–W49": 2.12}, "bonded_neighbours_Å": {"W49": "H76 2.07, O68 2.12, 10 W at 2.68 to 3.20", "O68": "C66 1.50, W49 2.12, W53 2.21, W52 2.24", "H76": "W61 1.90, W64 2.03, W49 2.07"}, "bader_charges_e": {"W49": 0.36, "O68": -1.2, "H76": -0.49, "sum over the atoms from the gas": -1.15}, "work_function_eV": 4.13, "dipole_e_Å": 0.59, "other_bonds_since_the_reactants": "W52–O68, W53–O68, W61–H76 and W64–H76 formed"}, {"state": "the settled product", "bonded_neighbours_Å": {"W49": "O68 2.12, 10 W at 2.68 to 3.17", "O68": "C66 1.49, W49 2.12, W53 2.21, W52 2.22", "H76": "W64 1.92, W60 2.03, W61 2.03"}, "bader_charges_e": {"W49": 0.23, "O68": -1.21, "H76": -0.5}, "work_function_eV": 4.15, "dipole_e_Å": 0.58}], "vibrations_at_its_top": {"method": "r²SCAN+rVV10, harmonic, with imaginary wavenumbers written as negative", "moving_atoms": "C3H8O", "zero_point_energy_less_the_reactants_eV": -0.16, "wavenumbers_per_cm": [3108, 3102, 3094, 3092, 3016, 3013, 2993, 1491, 1482, 1468, 1465, 1405, 1392, 1386, 1355, 1284, 1182, 1159, 1098, 943, 930, 894, 798, 751, 523, 464, 395, 286, 234, 212, 197, 166, 62, 40, 30, -1217]}, "positions_Å": {"the saddle": "W49 3.65 5.19 12.66; W52 4.59 2.57 12.70; C65 4.34 2.67 16.49; C66 4.33 4.00 15.77; C67 3.52 5.07 16.45; O68 3.77 3.77 14.42; H69 3.33 2.29 16.61; H70 4.93 1.93 15.93; H71 4.79 2.79 17.48; H72 5.35 4.34 15.57; H73 3.53 5.99 15.86; H74 2.49 4.75 16.59; H75 3.95 5.29 17.43; H76 2.63 3.97 14.18", "the settled product": "W49 3.61 5.20 12.66; W52 4.57 2.56 12.68; W53 6.40 5.16 12.68; W60 -0.91 2.58 12.66; W61 0.92 5.17 12.66; W64 1.84 2.56 12.64; C65 6.08 3.51 16.03; C66 4.94 4.36 15.54; C67 3.60 3.96 16.08; O68 4.91 4.27 14.05; H69 5.91 2.46 15.80; H70 7.03 3.82 15.59; H71 6.17 3.61 17.12; H72 5.13 5.43 15.73; H73 2.80 4.59 15.69; H74 3.38 2.92 15.82; H75 3.61 4.04 17.17; H76 0.56 3.48 13.73"}}, {"sort": "scission of one of its C–H bonds", "equation": "iPrOH → C₃H₇O* + H*, by C–H scission", "reacting_bonds": {"where_the_path's_search_began": "at a C bonded to one C and three H, with the molecule's H brought to a W atom bonded to ten W, and its C to a W atom bonded to ten W", "bonds_to_break": ["C65–H70"], "pairs_that_the_search_drew_together": ["H70–W54", "C65–W49"]}, "outcome": "One saddle was found on the path. Another proposed path has a saddle 0.79 eV lower in r²SCAN+rVV10, but was passed over, as its product was poorer or its other stages higher or not found.", "values": [{"quantity": "barrier, from the bound molecule to the highest saddle", "eV": {"r²SCAN+rVV10": 0.65, "optB88-vdW": 0.77, "rev-vdW-DF2": 0.67, "RPBE": 0.93}, "agreement": "The slab's 3 methods with dispersion span 0.12 eV, or 18% of r²SCAN+rVV10's value."}, {"quantity": "energy of the highest saddle, from the reactants apart", "eV": {"r²SCAN+rVV10": -0.57, "optB88-vdW": -0.32, "rev-vdW-DF2": -0.36, "RPBE": 0.66}, "agreement": "The slab's 3 methods with dispersion agree on the sign, and span 0.25 eV, or 44% of r²SCAN+rVV10's value. RPBE, without dispersion, has the opposite sign to r²SCAN+rVV10."}, {"quantity": "reaction energy with all the products on the surface, from the reactants apart", "eV": {"r²SCAN+rVV10": -1.98, "optB88-vdW": -1.47, "rev-vdW-DF2": -1.55, "RPBE": -0.31}, "agreement": "The slab's 3 methods with dispersion agree on the sign, and span 0.51 eV, or 26% of r²SCAN+rVV10's value. RPBE, without dispersion, has the same sign as r²SCAN+rVV10."}], "states": [{"state": "the saddle", "is": "a saddle", "energy_eV": -0.57, "lengths_Å": {"C65–H70": 1.45, "H70–W54": 2.19, "C65–W49": 3.52}, "imaginary_wavenumber_per_cm": 1096, "bonded_neighbours_Å": {"W49": "O68 2.21, 10 W at 2.72 to 3.21", "W54": "10 W at 2.64 to 3.21", "C65": "H71 1.09, H69 1.09, C66 1.51, W53 2.44", "H70": "W53 1.83"}, "bader_charges_e": {"W49": 0.23, "W54": 0.01, "C65": -0.23, "H70": -0.15, "sum over the atoms from the gas": -0.36}, "work_function_eV": 3.88, "dipole_e_Å": 0.74, "other_bonds_since_the_reactants": "W49–O68, W53–C65 and W53–H70 formed"}, {"state": "the path's end", "is": "a minimum", "energy_eV": -1.98, "lengths_Å": {"C65–H70": 2.96, "H70–W54": 1.91, "C65–W49": 3.79}, "bonded_neighbours_Å": {"W49": "O68 2.36, 10 W at 2.69 to 3.19", "W54": "H70 1.91, 10 W at 2.68 to 3.19", "C65": "H71 1.09, H69 1.14, C66 1.51, W53 2.28, W56 2.50", "H70": "W54 1.91, W53 2.03, W58 2.05"}, "bader_charges_e": {"W49": 0.09, "W54": 0.11, "C65": -0.39, "H70": -0.5, "sum over the atoms from the gas": -1.02}, "work_function_eV": 3.84, "dipole_e_Å": 0.77, "other_bonds_since_the_reactants": "W49–O68, W52–O68, W53–C65, W53–H70, W56–C65, W56–H69 and W58–H70 formed"}]}], "rates": {"about": "Rates are by transition-state theory, from each named method's energies on r²SCAN+rVV10's structures, with a value for each temperature. The spread is the range of the methods' logarithms. rev-vdW-DF2 and optB88-vdW are close kin, so their agreement shows little. Gases are ideal, with their translation, rigid rotation, symmetry number and spin. Calculated vibrations are r²SCAN+rVV10's harmonic ones, of the whole molecule and of the surface's light atoms that it engages. A small imaginary one counts as real, and any under 50 cm⁻¹ is raised to that. Estimated vibrations come from a rule of ours, which turns a gas's rigid motions into soft vibrations and is fitted to calculated ones, so their prefactors are only typical ones. On 919 calculated states, most of them outside that fit, it misses the free energy's thermal part by 12% on average (about 13-fold in a rate at 280 °C), and by far more with bulky ligands, so it's shifted to match a like calculated state where there is one. Every site is taken to cover 0.2 nm², to match the calculated one, to ignore its neighbours and to trap each molecule that strikes it while it's empty. Desorption follows from that by detailed balance. “At once” marks a constant over kT/h, about 10¹³ s⁻¹, where this theory fails and no spread is given. A reaction's rate is how fast an unreacted site is converted for good, if that were its only reaction. A product can fall back until its by-product leaves, or until a further step uses it up, which is assumed to take a second. Only the time that a site spends unreacted is counted, so a rate can exceed that step's. An H atom that splits off an arriving molecule on a metal is assumed not to return. The rate includes the wait for a molecule, so it can't exceed the collisions, and methods that all reach that limit may still differ on the barrier. Tunnelling, other conformers and a weakly bound molecule's free gliding are left out, so the spread isn't the whole error. These are single steps on an ideal face, and not rates of growth.", "celsius": [150, 250, 350, 450], "gas_pressure_Pa": 10, "log10_collisions_with_a_site_per_second": [4.5, 4.5, 4.4, 4.4], "the_whole_molecule": {"vibrations": "calculated", "entropy_of_adsorption_J_per_mol_K_at_250_C_and_1_bar": -154, "desorption": {"log10_prefactor_per_second_at_250_C": 16.3, "arrhenius_activation_energy_eV_at_250_C": {"r²SCAN+rVV10": 1.12, "rev-vdW-DF2": 0.94, "optB88-vdW": 0.99}, "log10_rate_constant_per_second": {"r²SCAN+rVV10": [3.0, 5.5, 7.2, 8.5], "rev-vdW-DF2": [5.1, 7.3, 8.7, 9.7], "optB88-vdW": [4.5, 6.8, 8.3, 9.4], "spread": [2.1, 1.8, 1.5, 1.2]}}, "log10_share_of_sites_taken_if_it_did_not_react": {"r²SCAN+rVV10": [0.0, -1.1, -2.8, -4.1], "rev-vdW-DF2": [-0.7, -2.8, -4.3, -5.3], "optB88-vdW": [-0.3, -2.3, -3.9, -5.0], "spread": [0.7, 1.7, 1.5, 1.2]}}, "reactions": [{"equation": "iPrOH → OiPr* + H*, by O–H scission", "vibrations": "calculated", "over_its_transition_state_from_the_bound_molecule": {"log10_prefactor_per_second_at_250_C": 12.4, "arrhenius_activation_energy_eV_at_250_C": {"r²SCAN+rVV10": 0.12, "rev-vdW-DF2": 0.13, "optB88-vdW": 0.18}, "log10_rate_constant_per_second": {"r²SCAN+rVV10": [11.0, 11.2, 11.4, 11.5], "rev-vdW-DF2": [10.8, 11.1, 11.3, 11.5], "optB88-vdW": [10.2, 10.6, 10.9, 11.1], "spread": [0.8, 0.6, 0.5, 0.4]}}, "log10_reverse_rate_constant_per_second": {"r²SCAN+rVV10": [-9.6, -5.1, -2.1, 0.1], "rev-vdW-DF2": [-7.6, -3.5, -0.7, 1.3], "optB88-vdW": [-7.9, -3.8, -1.0, 1.1], "spread": [2.0, 1.6, 1.4, 1.2]}, "log10_chance_that_a_colliding_molecule_reacts_before_it_leaves": {"r²SCAN+rVV10": [0.0, 0.0, 0.0, 0.0], "rev-vdW-DF2": [0.0, 0.0, 0.0, 0.0], "optB88-vdW": [0.0, 0.0, 0.0, 0.0], "spread": [0.0, 0.0, 0.0, 0.0]}, "log10_rate_per_site_per_second_if_it_were_the_only_reaction": {"r²SCAN+rVV10": [4.5, 4.5, 4.4, 4.4], "rev-vdW-DF2": [4.5, 4.5, 4.4, 4.4], "optB88-vdW": [4.5, 4.5, 4.4, 4.4], "spread": [0.0, 0.0, 0.0, 0.0]}}, {"equation": "iPrOH → C₃H₇O* + H*, by C–H scission", "note": "By r²SCAN+rVV10 at 350 °C its H could return within a second, so its rate holds only if that H is carried off.", "vibrations": "calculated and estimated", "over_its_transition_state_from_the_bound_molecule": {"log10_prefactor_per_second_at_250_C": 12.4, "log10_rate_constant_per_second": {"r²SCAN+rVV10": [6.6, 7.7, 8.5, 9.0], "rev-vdW-DF2": [6.3, 7.5, 8.2, 8.8], "optB88-vdW": [5.1, 6.5, 7.5, 8.2], "spread": [1.5, 1.2, 1.0, 0.8]}}, "log10_rate_per_site_per_second_if_it_were_the_only_reaction": {"r²SCAN+rVV10": [4.5, 4.5, 4.4, 4.3], "rev-vdW-DF2": [4.5, 4.2, 3.8, 3.4], "optB88-vdW": [4.4, 4.0, 3.5, 3.1], "spread": [0.1, 0.5, 0.9, 1.2]}}]}, "run_times": ["placing of the adsorbate's starts, by geometry alone: 3 s on 4 vCPUs (Intel Xeon).", "relaxations with a learned potential, and not DFT, 2 runs (76 atoms): 2 to 27 s each on one shared H100.", "anneals by molecular dynamics, and relaxations with a learned potential, and not DFT, 3 runs (76 atoms): 19 to 44 s each on one shared H100.", "search for poses with the learned potential PET-MAD-S 1.6.0 and D3 (76 atoms): 798 s on 16 vCPUs (AMD EPYC).", "r²SCAN+rVV10 relaxation, with the learned potential PET-MAD choosing the steps, 9 runs (64 to 76 atoms): 106 to 1,186 s each on 16 vCPUs (AMD EPYC, Intel Xeon).", "r²SCAN+rVV10 single point, with a search for lower electronic states, 10 runs (64 to 76 atoms): 495 to 2,245 s each on 16 vCPUs (AMD EPYC, Intel Xeon).", "r²SCAN+rVV10 relaxation of a molecule in the DFT code, with the learned potential PET-MAD choosing the steps (12 atoms): 23 s on 8 vCPUs (AMD EPYC).", "r²SCAN+rVV10 single point of a molecule in the DFT code, with a search for lower electronic states (12 atoms): 27 s on 8 vCPUs (AMD EPYC).", "search for the step's paths with the learned potential PET-MAD and D3(BJ), 2 runs (76 atoms): 868 to 1,093 s each on 32 vCPUs (AMD EPYC).", "r²SCAN+rVV10 search for saddles and their ends in the DFT code, with the learned potential PET-MAD choosing the steps, 2 runs (76 atoms): 5,774 to 7,852 s each on 32 vCPUs (AMD EPYC, Intel Xeon).", "rev-vdW-DF2 single point, with a search for lower electronic states, 3 runs (64 to 76 atoms): 269 to 669 s each on 16 vCPUs (AMD EPYC, Intel Xeon).", "optB88-vdW single point, with a search for lower electronic states, 3 runs (64 to 76 atoms): 270 to 458 s each on 16 vCPUs (AMD EPYC, Intel Xeon).", "RPBE single point, with a search for lower electronic states, 3 runs (64 to 76 atoms): 258 to 406 s each on 16 vCPUs (AMD EPYC).", "rev-vdW-DF2 single point of a molecule in the DFT code, with a search for lower electronic states (12 atoms): 20 s on 8 vCPUs (AMD EPYC).", "optB88-vdW single point of a molecule in the DFT code, with a search for lower electronic states (12 atoms): 20 s on 8 vCPUs (AMD EPYC).", "RPBE single point of a molecule in the DFT code, with a search for lower electronic states (12 atoms): 10 s on 8 vCPUs (AMD EPYC).", "rev-vdW-DF2 single points on 3 structures in the DFT code, with a search for lower electronic states, 2 runs (76 atoms): 1,519 to 1,915 s each on 16 vCPUs (Intel Xeon).", "optB88-vdW single points on 3 structures in the DFT code, with a search for lower electronic states, 2 runs (76 atoms): 1,607 to 1,913 s each on 16 vCPUs (AMD EPYC, Intel Xeon).", "RPBE single points on 3 structures in the DFT code, with a search for lower electronic states, 2 runs (76 atoms): 879 to 946 s each on 16 vCPUs (AMD EPYC).", "r²SCAN+rVV10 force constants by finite differences in the DFT code, 9 runs (76 atoms): 982 to 4,460 s each on 16 vCPUs (AMD EPYC, Intel Xeon).", "r²SCAN+rVV10 force constants by finite differences in the DFT code (12 atoms): 275 s on 8 vCPUs (AMD EPYC)."]}